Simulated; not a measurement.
{"formula": "Li2O", "space_group": "Fm-3m", "property": "point defect", "of": {"defect": "Mg on Li's site"}, "method": {"name": "HSE06 supercell at one k-point, with the atoms held where r²SCAN left them after a search in PBEsol, and corrected for its size", "program": "VASP 6.6.1, with our DFT code for the band gap and the permittivities, and pydefect 0.10.1 for the correction", "known_error": "Twenty donors' levels were 0.13 eV from measured ones on average, but the eight deeper than 0.1 eV were 0.3 off and the worst 1.2."}, "notes": ["Charges from +1 to −1 were calculated, in a supercell of 81 atoms whose images lie 9.7 Å apart. There, at one mean-value k-point, away from Γ, VASP relaxed ten defect structures with PBEsol, and then, with r²SCAN, the best at each charge that the defect held. A relaxation stops, often at its first step in the second functional, once it is predicted to gain under 4 meV more in the first or 8 meV in the second, and that gain is counted. One that runs out of steps may have up to 50 meV left. The size correction (after Kumagai and Oba) uses a static permittivity of 7.0.", "Only the nearest neighbours are listed, so longer bonds may be left out.", "The remaining notes are on the crystal's structure and ground state.", "The gap in r²SCAN is typically 20 to 30% too narrow, by our tests."], "caution": "Some of these results are doubtful; see the notes after them.", "values": {"host_band_gap_eV": 6.66, "stable_charges": [1, 0], "transition_levels": [{"charges": "+1/0", "above_valence_band_eV": null, "below_conduction_band_eV": null}]}, "structure": {"cell": {"a": 4.573}, "sites": [["Li", "8c", 0.25, 0.25, 0.25], ["O", "4a", 0, 0, 0]], "relaxed_in": "r²SCAN", "starting_structure": "a measured one from the Crystallography Open Database"}, "ground_state": {"method": "r²SCAN", "program": "our DFT code", "energy_above_hull_meV_per_atom": 0, "magnetic_order": "none"}, "notes_on_the_results": {"notes": ["VASP then ran HSE06 on three of the defect's structures and on the perfect cell, with the atoms held. Those are the states that were stable in r²SCAN or might become so, and the hybrid hasn't tested any other charge. The valence-band top is the perfect cell's highest level, moved by r²SCAN's step from its k-point to the true top, and the gap of 6.7 eV is HSE06's by our DFT code.", "A carrier that is widely spread in r²SCAN isn't shown to be localised in the hybrid. In so small a cell its exchange with itself and the size correction then make its level too deep, so that isn't settled.", "As the Fermi level rises through the gap, the defect's charge goes from +1 to 0. (+1/0) isn't settled, and came out 6.17 eV above the valence-band top and 0.48 eV below the conduction-band bottom. No negative state was found to be stable in the gap (though the crossing (0/−1) lies only 0.41 eV inside the conduction band).", "Counting from the valence-band top, the study from r²SCAN's energies, in the same gap, has (+1/0) not settled.", "At a charge of +1, it has 4 O at 1.96 Å and 6 Li at 2.43 Å, where Li had 4 O at 1.98 Å and 6 Li at 2.29 Å. At a charge of 0, with one unpaired electron, it has 4 O at 2.00 to 2.04 Å and 6 Li at 2.37 to 2.47 Å, where Li had 4 O at 1.98 Å and 6 Li at 2.29 Å.", "At a charge of 0 the structure wasn't relaxed in the hybrid, and may spread the electron too far in so polar a crystal, so its level may be deeper.", "HSE06 often makes so wide a gap too narrow, by a few tenths of an eV or, in the widest, by over 2 eV, so levels may lie further from one edge or both than is given, and one just inside the true gap may be missed."]}, "run_times": {"this_property": ["Our DFT code, r²SCAN single point (3 atoms, 7×7×7 k-mesh): 1 s on 4 vCPUs (AMD EPYC).", "Our DFT code, HSE06 single point with band energies (3 atoms, 6×6×6 k-mesh, bands at 1 k-point): 3 s on 16 vCPUs (Intel Xeon).", "Our DFT code, r²SCAN single point with band energies (3 atoms, 9×9×9 k-mesh, bands at 4 k-points): 1 s on 4 vCPUs (AMD EPYC).", "Our DFT code, r²SCAN DFPT Γ-point phonons, permittivity and Born charges with their ground state (3 atoms, 7×7×7 k-mesh): 3 s on 4 vCPUs (AMD EPYC).", "pydefect, finite-size charge corrections, 17 runs: 2 to 3 s each on 4 vCPUs, summing to 36 s.", "Its runs, timed or not, include those on the perfect crystal, and the semilocal search for the defect's structures."]}}